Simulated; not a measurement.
{"formula": "TiO2", "space_group": "P4_2/mnm", "property": "relaxed structure and ground state", "method": {"name": "B3LYP", "program": "dft", "in_general": "The crystal is relaxed with density functional theory in a plane-wave PAW code, using B3LYP, a hybrid functional that was fitted to molecules, with a fifth of exact exchange, with spin. DFT starts from a learned potential's guess (PET-MAD or PET-OMat) where that lies near the starting structure, and from the starting structure too where the guess goes far. A few collinear magnetic orders are tried wherever a moment survives, and the relaxation keeps the starting symmetry unless such an order lowers it. All this is at 0 K, for perfectly ordered crystals, without zero-point energy, spin–orbit coupling, a Hubbard U or long-range dispersion forces. Here r²SCAN relaxes each crystal first and searches its magnetic orders. B3LYP then relaxes it again on a coarser k-mesh, and its energy is corrected to the usual mesh by the change that r²SCAN shows between the two. In HSE06, where we tested it, that leaves an error of about 2 meV per atom in an insulator, and up to 20 in a metal. Where both functionals give a crystal no moments and a gap of over 0.15 eV, and r²SCAN shows that the coarser mesh displaces its structure, that is corrected in the same way."}, "structure": {"cell": {"a": 4.621, "c": 2.962}, "sites": [["Ti", "2a", 0, 0, 0], ["O", "4f", 0.3056, 0.3056, 0]], "relaxed_in": "B3LYP", "starting_structure": "a measured one from the Crystallography Open Database", "before_relaxation": {"space_group": "P4_2/mnm", "cell": {"a": 4.592, "c": 2.957}, "sites": [["Ti", "2a", 0, 0, 0], ["O", "4f", 0.305, 0.305, 0]]}}, "values": {"volume_Å3_per_atom": 10.54, "density_g_per_cm3": 4.19, "band_gap_eV": 3.66, "least_direct_gap_eV": 3.66, "magnetic_order": "none"}, "measured": ["Measured at 300 K: a = 4.592 Å and c = 2.957 Å (Swope et al., American Mineralogist 80, 448, 1995; COD 9001681). The relaxed volume is 1.4% larger. In the measured cell, the relaxed fractional coordinates put every atom within 0.01 Å of its measured place."], "notes_on_the_results": {"notes": ["Relaxed TiO₂: space group P4_2/mnm, 6 atoms in the primitive cell, 10.54 Å³ per atom, 4.19 g/cm³", "Neighbours: Ti has 6 O (4 at 1.95 and 2 at 2.00 Å) [TiO₆ octahedron, angles 81 to 99°]. O has 3 Ti (2 at 1.95 and 1 at 2.00 Å). The shortest Ti–Ti distance is 2.96 Å.", "Formation energy: −3.338 eV per atom, from hcp Ti (space group P6_3/mmc) and O₂ molecules.", "Magnetism: no moments.", "r²SCAN had relaxed the crystal to 10.40 Å³ per atom.", "Band gap (B3LYP): 3.66 eV, direct, at Γ. On this structure r²SCAN's gap is 2.22 eV, and direct."]}, "run_times": {"this_calculation": ["r²SCAN single point, 4 runs (6 atoms): from 2 s (108 k-points) to 5 s (144 k-points, spin-polarised) on 4 vCPUs (Intel Xeon), summing to 15 s.", "r²SCAN relaxation (6 atoms, 144 k-points, 4 steps): 5 s on 4 vCPUs (Intel Xeon).", "B3LYP relaxation (6 atoms, 108 k-points, 6 steps): 34 s on 16 vCPUs (Intel Xeon).", "r²SCAN single point with band energies, 2 runs (6 atoms, 144 k-points): 3 s (bands at 31 k-points) and 4 s (bands at 108 k-points) on 4 vCPUs (Intel Xeon).", "B3LYP single point with band energies (6 atoms, 200 k-points, bands at 3 k-points): 11 s on 16 vCPUs (Intel Xeon).", "Together these used 14 vCPU-minutes."]}}